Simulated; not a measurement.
{"formula": "SmFeC2", "space_group": "Amm2", "property": "electric field gradients and quadrupole couplings", "method": {"name": "r²SCAN", "program": "our DFT code", "known_error": "In our tests on 74 crystals, none a known magnet or with a U, 83 quadrupole couplings lay typically 10% from the measured ones, but small ones can be far off, and in four salts with nearly degenerate d orbitals Fe's Mössbauer splittings were mostly 1.6 to 3 times too large."}, "notes": ["The gradients are for atoms at rest. Vzz is the tensor's principal value of largest size.", "In our tests on five metals of lanthanides with 4f in the core, each relaxed in both codes, our DFT code's and VASP's gradients at atoms other than the lanthanide and Pt differed by up to a quarter, and small ones and their asymmetries by more.", "The remaining notes are on the crystal's structure and ground state.", "Sm is calculated as trivalent, with its 4f electrons held in the core, so their moment and levels are left out. Its PAW file is pslibrary's, regenerated with an added f projector that was set by agreement with VASP.", "r²SCAN puts the magnetic metals Cr, Fe and Co too low in energy beside many of their compounds, so one that has been made can seem unstable, most of all where that element is among its competing phases.", "r²SCAN can give a metal moments that are too large, or that the real one lacks, and can choose the wrong order."], "caution": "Some of these results are doubtful; see the notes after them.", "values": {"sites": {"Sm": {"Vzz_1e21_V_per_m2": null}, "Fe": {"Vzz_1e21_V_per_m2": -4.46, "asymmetry": 0.34}, "C": {"Vzz_1e21_V_per_m2": 2.3, "asymmetry": 0.61}}}, "structure": {"cell": {"a": 3.882, "b": 4.542, "c": 5.942}, "sites": [["Sm", "2a", 0, 0, 0], ["Fe", "2b", 0.5, 0, 0.407], ["C", "4e", 0.5, 0.155, 0.7165]], "relaxed_in": "r²SCAN", "starting_structure": "a calculated one from the Materials Project"}, "ground_state": {"method": "r²SCAN", "program": "our DFT code", "energy_above_hull_meV_per_atom": 5, "magnetic_order_without_4f_moments": "antiferromagnetic"}, "notes_on_the_results": {"notes": ["In 10²¹ V/m², Vzz comes out as −5.17 (asymmetry 0.35) at Sm. That isn't given as a value, since the 4f electrons are frozen as a round shell, which leaves out their own gradient.", "By Löwdin's projections, C's p orbital along the axis of Vzz holds 1.08 electrons, and the two across it 1.15 each on average. These counts move charge from anions to cations, so they compare only between sites with like neighbours, and to about 0.03 electron. In our tests an imbalance of under 0.2 electron followed the gradient poorly.", "At Fe, a coarser mesh of k-points may change the gradient by up to a quarter, or by 0.04 × 10²¹ V/m² where it is small.", "The gradients are those of the magnetic state, whose order, uneven filling of the orbitals or slight distortion can give a site a gradient or an asymmetry that the structure's symmetry forbids. Where it makes a site's atoms differ, the largest is given. Vzz runs from −2.01 to +2.30 at C.", "The remaining notes are on the crystal's structure and ground state.", "In its magnetic order, a distortion shifts atoms by up to 0.03 Å, which is averaged out in the structure that is given."]}, "run_times": {"this_property": ["Our DFT code, r²SCAN single point with electric field gradients, 2 runs (16 atoms, spin-polarised): 64 s (500 k-points) and 1.7 min (896 k-points) on 16 vCPUs (AMD EPYC).", "Our DFT code, r²SCAN single point (16 atoms, 500 k-points, spin-polarised): 78 s on 16 vCPUs (AMD EPYC).", "Together these used 65 vCPU-minutes."]}}